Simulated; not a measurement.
{"formula": "CaMg2Ga2N4", "space_group": "Cm", "property": "surface energy and band edges", "of": {"face": "(0 0 1)", "terminations": ["N, with Ga at 0.16 Å beneath it as cut", "Ca, with N at 0.52 Å beneath it as cut"]}, "method": {"name": "r²SCAN on a slab", "program": "dft"}, "notes": ["The cut breaks 10.7 Ca–N (2.66 Å), 5.4 Ga–N (2.03 Å) and 5.4 Mg–N (2.18 Å) bonds per nm², for the two new faces together.", "The slab's two sides differ, so its energy and stress are their means, and any pair of numbers is in the order of the terminations.", "The slab is bare and stoichiometric. A learned potential (PET-OMat) chose its cut.", "The remaining notes are on the crystal's structure and ground state.", "The gap in r²SCAN is typically 20 to 30% too narrow, by our tests."], "caution": "Some of these results are doubtful; see the notes after them.", "values": {"mean_surface_energy_J_per_m2": null, "ionisation_energy_eV": null, "electron_affinity_eV": null}, "structure": {"cell": {"a": 11.35, "b": 3.291, "c": 8.157, "beta": 132.48}, "sites": [["Ca", "2a", 0, 0, 0], ["Mg", "2a", 0.2049, 0, 0.8536], ["Mg", "2a", 0.6699, 0, 0.4882], ["Ga", "2a", 0.4126, 0, 0.6173], ["Ga", "2a", 0.8525, 0, 0.2175], ["N", "2a", 0.2808, 0, 0.6911], ["N", "2a", 0.4386, 0, 0.1908], ["N", "2a", 0.6272, 0, 0.9137], ["N", "2a", 0.8484, 0, 0.4473]], "relaxed_in": "r²SCAN", "starting_structure": "a calculated one, made by putting other elements into a structure from the Materials Project or the Crystallography Open Database and relaxing it with the learned potential PET-OMat", "slab": {"atoms": 36, "thickness_A": 24.1, "surface_cell": {"a": 3.29, "b": 5.91, "gamma": 106.2}}}, "ground_state": {"method": "r²SCAN", "program": "dft", "energy_above_hull_meV_per_atom": 14, "magnetic_order": "none"}, "notes_on_the_results": {"notes": ["As cut, the slab has an electric field inside, from a polar cut or from charge that passes between its sides, and it wasn't relaxed. Another termination of this face needn't have one. Such a field tilts a slab's levels, and makes its energy depend on its thickness. So its figures are unreliable, and none is given as a value."], "on_the_method": {"known_error": "None applies, since it gives no value."}}, "run_times": {"this_property": ["The learned potential PET-OMat, first guess at the structure, which DFT may not use (9 atoms): 8 s on 4 vCPUs (Intel Xeon).", "The learned potential PET-OMat, screening and relaxations of candidate slabs, 5 runs (at most 128 atoms): from 58 s (1 face) to 7.6 min (13 faces) on 16 vCPUs (AMD EPYC), summing to 12 min.", "r²SCAN single point, 22 runs: from 12 s (63 atoms, 4 k-points, cell with vacuum) to 9.2 min (90 atoms, 63 k-points, cell with vacuum) on 16 vCPUs (Intel Xeon), summing to 44 min.", "r²SCAN single point, 6 runs: from 11 s (9 atoms, 135 k-points) to 26 s (18 atoms, 72 k-points) on 4 vCPUs (Intel Xeon), summing to 1.7 min.", "r²SCAN relaxation in a fixed cell, 5 runs (cell with vacuum): from 31 s (63 atoms, 4 k-points, 6 steps) to 5.6 min (90 atoms, 30 k-points, 2 steps) on 16 vCPUs (Intel Xeon), summing to 10 min.", "r²SCAN single point with band energies, 2 runs (bands at 20 k-points, cell with vacuum): 3.6 min (99 atoms, 9 k-points) and 8.7 min (90 atoms, 63 k-points) on 16 vCPUs (Intel Xeon).", "r²SCAN single point with band energies (9 atoms, 81 k-points, bands at 1 k-point): 9 s on 4 vCPUs (Intel Xeon).", "HSE06 single point with band energies (9 atoms, 81 k-points, bands at 1 k-point): 20 s on 16 vCPUs (Intel Xeon).", "HSE06 single point, 2 runs (cell with vacuum): 85 s (63 atoms, 4 k-points) and 6.4 min (54 atoms, 12 k-points) on 16 vCPUs (Intel Xeon).", "Together these used 23 vCPU-hours.", "These runs were for 6 cuts of its faces together."]}}